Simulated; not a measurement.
{"formula": "ZnTe", "space_group": "F-43m", "property": "relaxed structure and ground state", "method": {"name": "r²SCANh", "program": "dft", "in_general": "The crystal is relaxed with density functional theory in a plane-wave PAW code, using r²SCANh, a hybrid of r²SCAN with a tenth of exact exchange, with spin. DFT starts from a learned potential's guess (PET-MAD or PET-OMat) where that lies near the starting structure, and from the starting structure too where the guess goes far. A few collinear magnetic orders are tried wherever a moment survives, and the relaxation keeps the starting symmetry unless such an order lowers it. All this is at 0 K, for perfectly ordered crystals, without zero-point energy, spin–orbit coupling, a Hubbard U or long-range dispersion forces. Here r²SCAN relaxes each crystal first and searches its magnetic orders. r²SCANh then relaxes it again on a coarser k-mesh, and its energy is corrected to the usual mesh by the change that r²SCAN shows between the two. That leaves an error of about 2 meV per atom in an insulator, and up to 20 in a metal. Where both functionals give a crystal no moments and a gap of over 0.15 eV, and r²SCAN shows that the coarser mesh displaces its structure, that is corrected in the same way.", "caveats": ["Spin–orbit coupling, which is left out, may narrow this gap. In our tests on 257 tellurides, pooled over methods from PBE and r²SCAN to hybrids and G₀W₀, it took 0.2 eV off the gap in the median, and up to 0.6."]}, "structure": {"cell": {"a": 6.116}, "sites": [["Zn", "4a", 0, 0, 0], ["Te", "4c", 0.25, 0.25, 0.25]], "relaxed_in": "r²SCANh", "starting_structure": "a measured one from the Crystallography Open Database", "before_relaxation": {"space_group": "F-43m", "cell": {"a": 6.079}, "sites": [["Zn", "4a", 0, 0, 0], ["Te", "4c", 0.25, 0.25, 0.25]]}}, "values": {"volume_Å3_per_atom": 28.6, "density_g_per_cm3": 5.6, "formation_energy_eV_per_atom": -0.624, "band_gap_eV": 2.34, "least_direct_gap_eV": 2.34, "magnetic_order": "none"}, "measured": ["Measured at an unlisted temperature: a = 6.089 Å (Juza et al., Zeitschrift für anorganische und allgemeine Chemie 285, 61, 1956; COD 1540181). The relaxed volume is 1.3% larger.", "The calculation began from the structure of COD 1523214 (Baudour et al., Journal of Physics and Chemistry of Solids, 1989, doi:10.1016/0022-3697(89)90493-9)."], "notes_on_the_results": {"notes": ["Relaxed ZnTe: space group F-43m, 2 atoms in the primitive cell, 28.60 Å³ per atom, 5.60 g/cm³", "Neighbours: Zn has 4 Te at 2.65 Å [ZnTe₄ tetrahedron]. Te has 4 Zn at 2.65 Å.", "Formation energy: −0.624 eV per atom, from hcp Zn (space group P6_3/mmc) and trigonal Te (space group P3_121).", "Magnetism: no moments.", "r²SCAN had relaxed the crystal to 28.60 Å³ per atom.", "Band gap (r²SCANh): 2.34 eV, direct, at Γ. Spin–orbit coupling, which is left out, may narrow this gap. In our tests on 257 tellurides, pooled over methods from PBE and r²SCAN to hybrids and G₀W₀, it took 0.2 eV off the gap in the median, and up to 0.6. On this structure r²SCAN's gap is 1.78 eV, and direct."]}, "run_times": {"this_calculation": ["r²SCAN single point, 3 runs (2 atoms): from 1 s (5×5×5 k-mesh) to 4 s (6×6×6 k-mesh, spin-polarised) on 4 vCPUs (Intel Xeon), summing to 7 s.", "r²SCAN relaxation (2 atoms, 6×6×6 k-mesh, 3 steps): 3 s on 4 vCPUs (Intel Xeon).", "r²SCANh relaxation (2 atoms, 5×5×5 k-mesh, 2 steps): 29 s on 16 vCPUs (Intel Xeon).", "r²SCAN single point with band energies, 2 runs (2 atoms, 6×6×6 k-mesh): 2 s (bands at 9 k-points) and 3 s (bands at 45 k-points) on 4 vCPUs (Intel Xeon).", "r²SCANh single point with band energies (2 atoms, 6×6×6 k-mesh, bands at 2 k-points): 6 s on 16 vCPUs (Intel Xeon).", "Together these used 10 vCPU-minutes."]}}